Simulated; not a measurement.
{"formula": "RbPuMo2O8", "space_group": "P-3m1", "property": "magnetic ordering temperature, exchange couplings and magnons", "method": {"name": "r²SCAN+U (U = 1 eV on Pu and 2.7 eV on Mo) fit to collinear orders' energies, with a classical Monte Carlo", "program": "The DFT code and UppASD 6.0.2", "known_error": "Our tests had too few crystals with such spins to give its error."}, "notes": ["These values belong to the calculated collinear order, which may well not be the real one, and another order would have others.", "The couplings are from the energies of collinear orders, with the relaxed crystal held. 6 runs were made, in cells of up to 24 atoms. The k-meshes have 18 to 36 points. The order's distortion, which is averaged out of the structure, is left out of these runs too. It lowers the calculated order, so the model can understate that order's stability and its ordering temperature.", "The Curie–Weiss temperature is much rougher than an ordering temperature, and can have the wrong sign where couplings compete.", "With the same couplings, quantum spins S would have mean-field and Curie–Weiss temperatures (S + 1)/S times as large as these classical ones.", "With a U the couplings and magnons may still be too strong. Classical spins order too low, which can hide that in the temperature.", "The remaining notes are on the crystal's structure and ground state.", "With spin–orbit coupling a gap in r²SCAN+U is usually too narrow, so it needn't be nearer the real one than the gap without.", "r²SCAN+U can choose the wrong magnetic order, or give one to a crystal that really has none."], "caution": "Some of these results are doubtful; see the notes after them.", "values": {"curie_temperature_K": null}, "structure": {"cell": {"a": 6, "c": 7.902}, "sites": [["Rb", "1a", 0, 0, 0], ["Pu", "1b", 0, 0, 0.5], ["Mo", "2d", "1/3", "2/3", 0.2341], ["O", "2d", "1/3", "2/3", 0.0161], ["O", "6i", 0.1712, 0.8288, 0.3085]], "relaxed_in": "r²SCAN+U (U = 1 eV on Pu and 2.7 eV on Mo)", "starting_structure": "a calculated one from the Alexandria database"}, "ground_state": {"method": "r²SCAN+U", "program": "dft", "energy_above_hull_meV_per_atom": 42, "magnetic_order": "ferromagnetic", "kind_of_order_is_decided_in_this_method": false}, "notes_on_the_results": {"notes": ["Because of the f moments of Pu, none of the figures below is given as a value.", "They are fitted to E = −Σ J e·e over pairs of unit vectors, so a positive J favours parallel spins. There are 2 couplings, out to 7.9 Å, which take in those of longer bonds. The fit misses the energies by 0.00 meV per spin, where those energies span 1.6 meV per spin. The spins are Pu 5.0 μB, by the orders' net moments. Spin–orbit coupling is left out, and the functional describes the f moments of Pu badly, so what follows may be far from the truth.", "The chief couplings in meV, each with the first atom's number of such neighbours: Pu–Pu +0.40 (6 at 6.00 Å), 0.00 (2 at 7.90 Å).", "All of one atom's couplings add up to: Pu +2.43 meV.", "In the model this order is stable against every small turn, so no spiral, canting or other order lies lower.", "In a classical Monte Carlo (UppASD) it orders at 4.5 K, against 9.4 K in mean field. In one direction its order has next to no stiffness, since its layers or chains are hardly coupled or since couplings cancel, and a lone layer or chain of such spins never quite orders. So the Monte Carlo's figure is only an estimate: the temperature at which the order spreads across the finite sample that was simulated, or across one of its layers. Whether and where the real crystal orders would depend on its anisotropy and on quantum fluctuations, which are left out. The Curie–Weiss temperature is +9.4 K for these classical spins.", "Magnons, by UppASD's linear spin-wave theory without anisotropy: their band is 1.5 meV wide, and the long waves' energy doesn't go as the square of their wavevector, so no stiffness is given for them.", "The remaining notes are on the crystal's structure and ground state.", "The ground state's moments on plutonium are the spins alone, without the orbital moments that spin–orbit coupling brings. The real moments on plutonium, and their order, may be quite different, or they may vanish.", "The magnetic order is undecided, since the lowest states are too close to rank with confidence.", "An order of the f orbitals strains the crystal by up to 0.2%, which is averaged out in the structure that is given."]}, "run_times": {"this_property": ["r²SCAN+U single point, 2 runs (24 atoms, 24 k-points, spin-polarised): 50 to 92 s each on 16 vCPUs (Intel Xeon).", "r²SCAN+U single point, 4 runs (24 atoms, spin-polarised): from 3.0 min to 4.0 min (both of those: 18 k-points) on 4 vCPUs (Intel Xeon), summing to 14 min.", "UppASD, classical Heisenberg Monte Carlo temperature scan with the model's ground state and spin waves (1 spin and 4 couplings per cell, supercells of some thousands of spins): 30 s on 16 vCPUs (AMD EPYC).", "Together these used 1.7 vCPU-hours."]}}